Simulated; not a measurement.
{"formula": "Ti4TaAl5", "space_group": "P4/mmm", "property": "electric field gradients and quadrupole couplings", "method": {"name": "r²SCAN", "program": "dft", "known_error": "In our tests on 74 crystals, 83 quadrupole couplings of various elements lay typically 10% from the measured ones, and within 25% four times in five, though small ones can be far off."}, "notes": ["The gradients are for atoms at rest. Vzz is the tensor's principal value of largest size. A coupling is the size of eQVzz/h, for the isotope's tabulated quadrupole moment Q (Stone, IAEA, INDC(NDS)-0833, 2021). A site's number counts its element's sites in the structure's order.", "Spin–orbit coupling is left out, which can move the gradients at and beside Ta. In our tests it moved some heavy elements' by next to nothing, and Bi's in Bi₂Se₃ by over half."], "caution": "Some of these results are doubtful; see the notes after them.", "values": {"sites": {"Ti1": {"Vzz_1e21_V_per_m2": 2.84, "asymmetry": 0.0, "isotope": "49Ti", "quadrupole_coupling_size_MHz": 17.0, "highest_NQR_line_MHz": 3.63}, "Ti2": {"Vzz_1e21_V_per_m2": 2.79, "asymmetry": 0.0, "isotope": "49Ti", "quadrupole_coupling_size_MHz": 16.7, "highest_NQR_line_MHz": 3.58}, "Ta": {"Vzz_1e21_V_per_m2": 15.7, "asymmetry": 0.0, "isotope": "181Ta", "quadrupole_coupling_size_MHz": 1207, "highest_NQR_line_MHz": 259}, "Al1": {"Vzz_1e21_V_per_m2": -2.34, "asymmetry": 0.0, "Vzz_axis": "along c", "isotope": "27Al", "quadrupole_coupling_size_MHz": 8.31, "highest_NQR_line_MHz": 2.49}, "Al2": {"Vzz_1e21_V_per_m2": -2.57, "asymmetry": 0.0, "Vzz_axis": "along c", "isotope": "27Al", "quadrupole_coupling_size_MHz": 9.1, "highest_NQR_line_MHz": 2.73}, "Al3": {"Vzz_1e21_V_per_m2": -2.4, "asymmetry": 0.0, "Vzz_axis": "along c", "isotope": "27Al", "quadrupole_coupling_size_MHz": 8.51, "highest_NQR_line_MHz": 2.55}}}, "structure": {"cell": {"a": 2.816, "c": 20.383}, "sites": [["Ti", "2g", 0, 0, 0.2024], ["Ti", "2g", 0, 0, 0.4008], ["Ta", "1a", 0, 0, 0], ["Al", "1d", 0.5, 0.5, 0.5], ["Al", "2h", 0.5, 0.5, 0.1021], ["Al", "2h", 0.5, 0.5, 0.3014]], "relaxed_in": "r²SCAN", "starting_structure": "a calculated one from the Alexandria database"}, "ground_state": {"method": "r²SCAN", "program": "dft", "energy_above_hull_meV_per_atom": 16, "magnetic_order": "none"}, "notes_on_the_results": {"notes": ["By Löwdin's projections, Al1's p orbital along the axis of Vzz holds 0.99 electrons, and the two across it 0.77 each on average; Al2's p orbital along the axis of Vzz holds 0.96 electrons, and the two across it 0.74 each on average; Al3's p orbital along the axis of Vzz holds 0.99 electrons, and the two across it 0.77 each on average. These counts move charge from anions to cations, so they compare only between sites with like neighbours, and to about 0.03 electron. In our tests such counts followed large changes of a gradient, but not always those of about 10%.", "At Ti1, Ti2 and Ta, a coarser mesh of k-points may change the gradient by up to a quarter, or by 0.04 × 10²¹ V/m² where it is small."]}, "run_times": {"this_property": ["r²SCAN single point with electric field gradients (10 atoms, 2,646 k-points): 16 s on 16 vCPUs (AMD EPYC).", "r²SCAN single point with electric field gradients (10 atoms, 1,156 k-points): 19 s on 4 vCPUs (AMD EPYC).", "r²SCAN single point (10 atoms, 676 k-points): 19 s on 4 vCPUs (AMD EPYC).", "Together these used 6.8 vCPU-minutes."]}}